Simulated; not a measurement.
{"property": "XPS core-level shifts at a defect", "host": "β-Si₃N₄", "formula": "Si3N4", "space_group": "P6_3/m", "defect": "Ge on a site of Si next to a vacancy of N", "symbol": "Ge_Si–v_N(-1)", "charge": -1, "series": ["Core-level shifts of Ge in β-Si₃N₄", "Core-level shifts of the host's atoms around a guest on a site of Si next to a vacancy of N in β-Si₃N₄"], "method": "Every value is calculated by DFT, and not measured, in the plane-wave PAW program VASP 6.6.1. The cell has 168 sites, on a lattice from r²SCAN in our DFT code, with one mean-value k-point, a cutoff of 410 eV, a finer grid for the density than usual and the PAW files Ge_d_GW, N and Si_GW. The start is the lowest state of this charge in an earlier search of many sites, shapes and spins, in r²SCAN and HSE06. Its relaxation is in the meta-GGA r²SCAN, as a closed shell. That state's bonds, charges and core levels are used to choose at most three atoms, within 5.5 Å of the defect. On that structure, r²SCAN, the screened hybrid HSE06 and the GGA PBEsol give each one's binding energy as the difference of two total energies (ΔSCF), without and with a whole core hole. Its electron leaves the cell, the valence electrons relax, and the atoms and the other core electrons are held. The hole has no spin, and there is no spin–orbit coupling. Such an energy holds a constant of the PAW file, so only its shift is given, from a reference in the same supercell. Our own code aligns each cell with the perfect one by its far atoms' core levels, and takes out the potential of a charged defect's images, as Kumagai and Oba's point charges (Phys. Rev. B 89, 195205) in the crystal's calculated static permittivity. Bader charges are from critic2, with the smooth valence density summed in the whole density's basins, so they can differ from all-electron ones. The warm-ups start from neutral atoms' density, which in a charged cell draws a harmless warning from VASP's mixer (BRMIX).", "definitions": "A positive shift is to a higher binding energy. It's that between two peaks of one sample, with one Fermi level, in the limit of few defects. A defect that moves the Fermi level also moves all the peaks together, which isn't counted. A charged defect's own potential is counted, with no screening by free carriers or by a nearby defect of the other sign. The initial-state part is from the Kohn–Sham core level in the ground state, and the screening part is the rest, which is negative where the electrons screen the hole better than at the reference. The final state is the one that an SCF with a closed shell reached, and there are no satellites, widths or intensities. Few atoms lie beside a dilute defect, so a shift doesn't show that its peak could be seen. A small v is a vacancy.", "lab_check": "This method missed its lab check, whose mark was a mean miss of 25%. On 36 shifts of a host's atom with one or two known bonds changed, r²SCAN's mean miss was 0.63 eV, or 56% of the measured shifts' mean size (59% in HSE06 and 52% in PBEsol). Of the 34 that were measured at 0.3 eV or more, it gave 33 the right sign and 1 almost no shift, but it gave the smaller shift of Si–H in silicon the wrong sign. All are lines of O, C, Si, Ge or As, so no metal's line was checked, and none was measured at a lone defect in a bulk crystal. They are of the same bond at a surface, at an interface or in a film, where its strain, screening and charge differ. Our shift was too large in 13 of the 14 where our defect was charged (mostly O–H), and too small in 15 of the 22 where it was neutral. On 6 shifts between two forms of a guest, mostly in heavily doped or implanted samples, r²SCAN's mean miss was 2.55 eV (89%), with every sign right. Most of that miss is from two shifts in SiO₂ between forms of opposite charge, which it made about 2.5 times too large.", "known_error": "In our tests in r²SCAN, a cell about twice as large moved 35 shifts at 16 charged defects by a mean 0.02 eV (1.5% of their mean size) and at most 0.08, and 12 shifts at 6 neutral ones by a mean 0.04 eV (6%) and at most 0.15, at a deep defect in silicon. A cutoff of 600 eV with harder PAW files for the light elements moved 20 shifts by a mean 0.01 eV (0.7%). Like atoms' core levels in the perfect cells differ by up to 0.04 eV, and mostly by under 0.01, so a shift of under 0.1 eV means little. Searching 61 defects again, with three times the random moves, found a lower state at 7 of their 183 stable charges (4%).", "notes": ["Any electrons in the empty site are counted in its neighbours' Bader charges, and can be shared out unevenly among like atoms, so only their sum is reliable.", "In our tests on a few gas molecules, the frozen core of this PAW file for Si made Si 2p shifts about 10% larger than all-electron ΔSCF's in PySCF with bonds to F or Cl, and about 20% with bonds to O."], "lines": [{"line": "Ge 2p", "atom": "Ge1", "which": "the defect's own Ge", "neighbours_in_r²SCAN": "3 N at 1.86 to 1.92 Å", "Bader_charge_in_r²SCAN_e": 1.2, "against": "the line of Ge_Si(0) in the same crystal", "shift_eV": {"r²SCAN": -2.05, "HSE06": -2.06, "PBEsol": -1.96}, "agreement_between_methods": "The three methods agree on the sign. They span 0.10 eV, or 5% of their mean size.", "parts_in_r²SCAN_eV": {"initial_state": -1.69, "screening": -0.36}, "alignment_and_images_included_in_r²SCAN_eV": -0.46, "reference_sites_in_r²SCAN": [{"neighbours": "4 N at 1.82 Å", "Bader_charge_e": 2.19}]}, {"line": "N 1s", "atom": "N5", "which": "the N whose bonds the defect changes most, or one of several such, which is on or near a site of its own, 1.9 Å from the nearest part of the defect", "neighbours_in_r²SCAN": "2 Si at 1.69 to 1.70 Å and 1 Ge at 1.89 Å", "Bader_charge_in_r²SCAN_e": -2.13, "against": "the line of N on the same kind of site in the perfect crystal", "shift_eV": {"r²SCAN": -1.09, "HSE06": -1.07, "PBEsol": -1.04}, "shift_from_the_mean_line_of_all_its_sites_eV": {"r²SCAN": -1.39, "HSE06": -1.38, "PBEsol": -1.32}, "agreement_between_methods": "The three methods agree on the sign. They span 0.05 eV, or 5% of their mean size.", "parts_in_r²SCAN_eV": {"initial_state": -0.75, "screening": -0.34}, "alignment_and_images_included_in_r²SCAN_eV": -0.46, "reference_sites_in_r²SCAN": [{"share": 0.75, "neighbours": "3 Si at 1.73 to 1.74 Å", "Bader_charge_e": -2.33, "shift_from_the_mean_eV": 0.1}, {"is_this_atom's": true, "share": 0.25, "neighbours": "3 Si at 1.73 Å", "Bader_charge_e": -2.33, "shift_from_the_mean_eV": -0.3}]}, {"line": "Si 2p", "atom": "Si3", "which": "the Si whose bonds the defect changes most, or one of several such, which is on or near a site of its own, 1.7 Å from the nearest part of the defect", "neighbours_in_r²SCAN": "3 N at 1.73 to 1.80 Å", "Bader_charge_in_r²SCAN_e": 2.08, "against": "the line of Si in the perfect crystal", "shift_eV": {"r²SCAN": -1.54, "HSE06": -1.5, "PBEsol": -1.41}, "agreement_between_methods": "The three methods agree on the sign. They span 0.13 eV, or 9% of their mean size.", "parts_in_r²SCAN_eV": {"initial_state": -0.95, "screening": -0.59}, "alignment_and_images_included_in_r²SCAN_eV": -0.46, "reference_sites_in_r²SCAN": [{"neighbours": "4 N at 1.73 to 1.74 Å", "Bader_charge_e": 3.11}]}], "structure_in_r²SCAN": {"shape": "One Ge lies on a 4-fold site of Si, with 3 N at 1.86 to 1.92 Å. A 3-fold site of N is empty, 1.62 Å from the Ge. Of the host's other atoms, these have drawn together: Si–Si from 3.05 to 2.51 Å. The empty site of N is of kind 1 of 2, which has 3 Si at 1.73 to 1.74 Å in the perfect crystal.", "largest_force_eV_per_Å": 0.02, "triplet_above_the_closed_shell_at_this_structure_and_k_point_eV": 2.16, "nearest_and_most_shifted_atoms": {"columns": "atom, x, y and z (Å from the defect's middle), Bader charge (e), and initial-state shift (eV; Ge 2p, N 1s and Si 2p) from its own site in the perfect crystal, or for one of the defect's own atoms from its reference", "rows": ["Ge1 0.043 -0.375 -0.716 +1.20 -1.69", "Si2 -0.195 1.750 0.838 +2.37 -0.26", "Si3 -0.013 -0.327 2.228 +2.08 -0.95", "N4 -0.027 0.419 -2.397 -2.15 -1.16", "N5 1.445 -1.644 -0.801 -2.13 -0.75", "N6 -1.440 -1.591 -0.751 -2.14 -0.71", "N7 -1.066 2.400 -0.667 -2.29 -0.44", "N8 1.345 2.662 0.734 -2.31 -0.35", "N9 -1.405 -1.471 2.155 -2.31 -0.28", "N10 1.331 -1.503 2.135 -2.31 -0.20", "N11 -1.083 2.535 2.206 -2.32 -0.70", "Si12 -0.232 2.087 -2.185 +3.10 -0.67", "N13 2.814 0.770 -0.743 -2.33 -0.38", "Si14 2.995 -0.958 -0.754 +3.11 -0.62", "Si15 -0.017 -0.588 -3.724 +3.12 -0.85", "N16 -0.053 0.412 3.792 -2.35 -0.88"]}, "references": {"Ge_Si(0)": "One Ge lies on a 4-fold site of Si, with 4 N at 1.82 Å."}, "primitive_cell_Å": ["0.0000 0.0000 -2.9061", "3.8027 -6.5865 0.0000", "-7.6055 0.0000 0.0000"], "supercell_matrix": [[0, 2, 1], [0, 1, -1], [-4, -1, 0]], "nearest_image_Å": 13.2}, "run_times": ["r²SCAN relaxation in VASP, with core levels and a triplet's single point, 2 runs (167 to 168 atoms): 635 to 754 s each on 16 vCPUs (AMD EPYC).", "r²SCAN relaxation of the perfect cell in VASP, with core levels (168 atoms): 312 s on 16 vCPUs (AMD EPYC).", "r²SCAN single point in VASP, and its Bader charges in critic2, 3 runs (167 to 168 atoms): 408 to 428 s each on 16 vCPUs (AMD EPYC, Intel Xeon).", "r²SCAN single points without a core hole and with each, in VASP, from a semilocal warm-up, 4 runs (167 to 168 atoms): 261 to 949 s each on 16 vCPUs (AMD EPYC, Intel Xeon).", "HSE06 single point without a core hole, in VASP, from a semilocal warm-up, 3 runs (167 to 168 atoms): 697 to 884 s each on 16 vCPUs (AMD EPYC, Intel Xeon).", "HSE06 single point with a core hole, in VASP, from a semilocal warm-up, 7 runs (167 to 168 atoms): 630 to 1,219 s each on 16 vCPUs (AMD EPYC, Intel Xeon).", "PBEsol single points without a core hole and with each, in VASP, from a semilocal warm-up, 4 runs (167 to 168 atoms): 326 to 531 s each on 16 vCPUs (AMD EPYC, Intel Xeon).", "PBEsol single point without a core hole, in VASP, from a semilocal warm-up (168 atoms): 283 s on 16 vCPUs (AMD EPYC)."]}